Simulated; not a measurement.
{"formula": "ScMoMn4", "space_group": "F-43m", "property": "plasma frequency and Fermi velocity", "method": {"name": "r²SCAN", "program": "The DFT code and BoltzTraP2 26.3.1", "known_error": "In our tests on 28 metals, its plasma frequencies missed the measured ones by 13% in the median and were mostly too high, most of all in the magnets Fe and FeSn, at 1.7 and 2.6 times the measured."}, "notes": ["BoltzTraP2 interpolated the bands from 455 irreducible k-points. The sums over the Fermi surface are at 300 K, without spin–orbit coupling, averaged over magnetic domains. The plasma frequency is Drude's, unscreened. All electrons are taken to have one mean free path λ, which isn't calculated. Correlations that make electrons heavier are left out.", "These are the figures of the magnetic order that is given, and can change much with that order.", "The remaining notes are on the crystal's structure and ground state.", "r²SCAN can give a metal moments that are too large, or that the real one lacks, and can choose the wrong order.", "r²SCAN's large moments on Mn made several metals' volumes over 5% too large in our tests."], "caution": "The crystal's structure or ground state is in some doubt; see the notes after the results.", "structure": {"cell": {"a": 7.124}, "sites": [["Sc", "4a", 0, 0, 0], ["Mo", "4c", 0.25, 0.25, 0.25], ["Mn", "16e", 0.6248, 0.6248, 0.6248]], "relaxed_in": "r²SCAN", "starting_structure": "a calculated one from the Alexandria database"}, "values": {"plasma_frequency_eV": 1.67, "rms_fermi_velocity_1e5_m_per_s": 1.32, "resistivity_times_mean_free_path_1e-16_ohm_m2": 24.9}, "ground_state": {"method": "r²SCAN", "program": "dft", "energy_above_hull_meV_per_atom": 118, "magnetic_order": "antiferromagnetic"}, "notes_on_the_results": {"notes": ["On their own k-mesh, these sums have 0.92 states per eV and atom at the Fermi level.", "The remaining notes are on the crystal's structure and ground state.", "In its magnetic order, a distortion strains the crystal by up to 1.4% and shifts atoms by up to 0.04 Å, which is averaged out in the structure that is given."]}, "run_times": {"this_property": ["r²SCAN single point with band energies, 5 runs (12 atoms, 500 k-points, spin-polarised): from 37 s (bands at 80 k-points) to 88 s (bands at 455 k-points) on 16 vCPUs (AMD EPYC), summing to 5.2 min.", "BoltzTraP2, band interpolation and Boltzmann transport, 3 runs (12 atoms, 18 bands): from 5 s (80 irreducible k-points) to 5 s (455 irreducible k-points) on 4 vCPUs (AMD EPYC), summing to 15 s.", "Together these used 84 vCPU-minutes."]}}